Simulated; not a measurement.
{"formula": "Cs3RbPu2Br9", "space_group": "C2/m", "property": "orbital make-up of the electronic states", "method": {"name": "r²SCAN+U (U = 1 eV on Pu), with Löwdin's projections of the states", "program": "dft", "known_error": "We haven't tested it with a U on an f shell, and without a U another choice of orbitals often changes a share by 10 to 60% of itself, and typically moves a centre by 0.1 eV, or by 0.3 for an early metal's d and 0.7 for a metal's p."}, "notes": ["The DFT code projects the states on free atoms' orbitals, made orthogonal by Löwdin's method, and our own script averages over energy, so counts and shares are approximate.", "A shell's centre is the mean energy of the middle 80% of its filled states, over all its element's atoms, and its marks are the means around their 10% and 90% points. Its count includes its share of the bonds, so a formally empty shell has one too.", "The U lowers the filled states of the shell that it acts on and raises the empty ones, so these figures depend on its size.", "In reality the 5f states of Pu are much changed by spin–orbit coupling and by correlation, which are left out, so their figures are only a rough guide.", "Densities of states are of both spins, and are converged to about 5%, except beside narrow peaks and in dips. Those at the Fermi level are averaged over about 0.1 eV, so beside a steep edge they take in its tail.", "The empty d shells of Cs and Rb aren't projected on, though those of Ca, Sr and Ba are. So the other atoms' figures take in part of that weight, and can read up to about a fifth higher than they would beside one of those three.", "The rest of the states lies in shells that aren't named, such as most elements' outer s, or in no orbital, as between the atoms. Most metals' empty p shells aren't projected on, so their neighbours' counts and shares take in part of that weight.", "The d shell of Pu is wide enough to take in part of the neighbours' states, so its weight in the filled states and at the Fermi level can be too high.", "These states are calculated without spin–orbit coupling, which would split Br 4p, Cs 5p and Rb 4p.", "The remaining notes are on the crystal's structure and ground state.", "In our tests, r²SCAN+U put plutonium's dihalides, Pu₂Cl₅ and Pu₂Br₅ 40 to 110 meV per atom below mixtures of the metal and the trihalide. That is doubtful, since a study of the phase diagram of Pu and PuCl₃ found no lower chloride (Los Alamos report LADC-5728).", "The ground state's moments on plutonium are the spins alone, without the orbital moments that spin–orbit coupling brings. The real moments on plutonium, and their order, may be quite different, and in many such metals they vanish.", "r²SCAN+U can choose the wrong magnetic order, or give one to a crystal that really has none."], "caution": "The crystal's structure or ground state is in some doubt; see the notes after the results.", "values": {"filled_shells": {"Cs 5p": {"electrons_per_atom": 6.0, "centre_eV": -10.37, "lower_mark_eV": -10.5, "upper_mark_eV": -10.1}, "Rb 4p": {"electrons_per_atom": 6.0, "centre_eV": -12.43, "lower_mark_eV": -12.5, "upper_mark_eV": -12.4}, "Pu 6d": {"electrons_per_atom": 1.7, "centre_eV": null, "lower_mark_eV": null, "upper_mark_eV": -4.1}, "Pu 5f": {"electrons_per_atom": 5.6, "centre_eV": -1.41, "lower_mark_eV": -2.5, "upper_mark_eV": -0.7}, "Br 4p": {"electrons_per_atom": 5.5, "centre_eV": -4.38, "lower_mark_eV": -5.3, "upper_mark_eV": -3.7}}, "states_at_the_fermi_level_per_eV_per_atom": 0.43, "mean_states_per_eV_per_atom_in_ranges_from_the_fermi_level": {"−1.5 to 0 eV": 0.26, "−0.3 to 0 eV": 0.22, "0 to 0.3 eV": 0.22, "0 to 1.5 eV": 0.15}, "shares_at_the_fermi_level_percent": {"Pu 5f": 94, "Br 4p": 4, "Pu 6d": 1, "the rest": 2}, "states_at_the_fermi_level_per_eV_per_atom_of_its_element": {"Pu 6d": 0.027, "Pu 5f": 2.99, "Br 4p": 0.025}}, "structure": {"cell": {"a": 14.226, "b": 8.256, "c": 11.494, "beta": 90.49}, "sites": [["Cs", "2a", 0, 0, 0], ["Cs", "4i", 0.33, 0, 0.7368], ["Rb", "2c", 0, 0, 0.5], ["Pu", "4i", 0.3347, 0, 0.1616], ["Br", "2b", 0, 0.5, 0], ["Br", "4e", 0.25, 0.25, 0], ["Br", "4i", 0.1675, 0, 0.2964], ["Br", "8j", 0.0764, 0.2396, 0.7158]], "relaxed_in": "r²SCAN+U (U = 1 eV on Pu)", "starting_structure": "a calculated one from the Alexandria database"}, "ground_state": {"method": "r²SCAN+U", "program": "dft", "energy_above_hull_meV_per_atom": 15, "magnetic_order": "ferromagnetic", "kind_of_order_is_decided_in_this_method": false}, "notes_on_the_results": {"notes": ["Part of Pu 6d lies far down, among the s bands, which pull its lower mark down to −16.7 eV, and can pull its centre too, which comes out at −6.92 eV, so neither is given as a value.", "Energies are from the Fermi level, and states are counted down to −12 eV, or −17 for Cs 5p, Rb 4p, Pu 6d and Br 4p. A shell may have gaps between its marks, so its centre is a mean and needn't be a level. Weight in a distant band can pull a mark far out, and the centre too.", "Within 1.5 eV of the Fermi level the density of states, per eV and atom and averaged over about 0.1 eV, is highest (1.40) at −1.10 eV. It stays above half of that from −1.18 to −1.02 eV. Unaveraged, it is under 0.002, as in a gap or a very light band, from about −1.02 to −0.18 eV.", "The remaining notes are on the crystal's structure and ground state.", "The crystal's relaxation began in space group P-3m1 with 15 atoms in the primitive cell, and didn't keep that symmetry.", "The lowest calculated mixture of competing phases rests on the fitted energy of Pu, with which that metal's compounds can be off by 1 eV for each of its atoms. Alloys and other metal-rich compounds of Pu are left out in r²SCAN+U, and one of them might lower the mixture.", "The magnetic order is undecided, since the lowest states are too close to rank with confidence.", "The electrons with a U may settle in several states, and this is the lowest that a search found in this cell. An order of f orbitals can distort a crystal far more here than it really does.", "The ground state's Fermi level lies about 0.2 eV above a gap of about 0.9 eV, with 1 electron between them for every 15 atoms, and about 0.1 eV below a gap of about 0.6 eV, with 1 hole between them for every 15 atoms.", "The crystal comes out as a metal with its U, which suits insulators: a U favours moments, and an order of charges or orbitals that would open a gap can be missed."]}, "run_times": {"this_property": ["r²SCAN+U single point with density of states (15 atoms, 75 k-points, 486-point k-mesh for the density of states, spin-polarised): 5.3 min on 16 vCPUs (Intel Xeon)."]}}